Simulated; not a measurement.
{"formula": "SrScZn2Ga2", "space_group": "P-3m1", "property": "relaxed structure and formation energy", "method": {"name": "r²SCAN", "program": "dft", "known_error": "On alloys and other crystals with few anions or none in our tests, it missed measured formation enthalpies by 0.05 eV per atom and volumes by 1.5% on average. Its competing phases and elements may have used any of our builds. Put on one zero, their energies agreed within 0.13 meV per atom in nine of ten, but about one magnetic run in fifty ended in another state."}, "notes": ["A learned potential took the relaxation's first steps, and DFT finished it. No distortion of lower symmetry was looked for, except any that an order of spins or orbitals brings, so the crystal may be unstable against one.", "The hull is built from a list of measured and predicted phases of these elements, in the same method. Most of those were relaxed by a learned potential and then loosely by DFT, which in a few left the potential's cell as it was.", "In our tests the cohesive energies of 22 transition metals missed by 0.4 eV per atom on average, and a compound carries its elements' errors in proportion.", "The states at the Fermi level are averaged over about 0.1 eV.", "Our list of phases has no other structure of this formula, so none was compared."], "structure": {"cell": {"a": 4.367, "c": 7.582}, "sites": [["Sr", "1a", 0, 0, 0], ["Sc", "1b", 0, 0, 0.5], ["Zn", "2d", "1/3", "2/3", 0.3131], ["Ga", "2d", "1/3", "2/3", 0.6973]], "relaxed_in": "r²SCAN", "before_relaxation": {"source": "a calculated one from the Alexandria database", "space_group": "P-3m1", "cell": {"a": 4.425, "c": 7.543}, "sites": [["Sr", "1a", 0, 0, 0], ["Sc", "1b", 0, 0, 0.5], ["Zn", "2d", "1/3", "2/3", 0.3105], ["Ga", "2d", "1/3", "2/3", 0.6976]]}}, "values": {"formation_energy_eV_per_atom": -0.544, "energy_above_hull_meV_per_atom": 0, "cohesive_energy_eV_per_atom": 2.95, "band_gap_eV": 0.0, "states_at_fermi_level_per_eV_per_atom": 0.38, "unenhanced_sommerfeld_coefficient_mJ_per_K2_per_mol_of_atoms": 0.89, "density_g_per_cm3": 5.34, "volume_Å3_per_atom": 20.87, "magnetic_order": "none", "dimensions_of_bonding": 3, "is_polar": false, "nearest_neighbours_Å": {"Zn–Ga": 2.52, "Sc–Zn": 2.89, "Sr–Ga": 3.41}, "neighbours": {"Sr": "6 Ga at 3.41 Å, 6 Zn at 3.46 Å and 2 Sc at 3.79 Å", "Sc": "6 Zn at 2.89 Å, 6 Ga at 2.93 Å and 2 Sr at 3.79 Å", "Zn": "4 Ga (3 at 2.52 and 1 at 2.91 Å), 3 Sc at 2.89 Å and 3 Sr at 3.46 Å", "Ga": "4 Zn (3 at 2.52 and 1 at 2.91 Å), 3 Sc at 2.93 Å and 3 Sr at 3.41 Å"}, "shortest_distances_of_other_pairs_Å": {"Zn–Zn": 3.79, "Ga–Ga": 3.91}, "lowest_mixture_of_other_formulas": [{"formula": "SrGa2", "space_group": "P6/mmm", "share_of_atoms": 0.333, "formation_energy_eV_per_atom": -0.602, "structure_is_from": "the Materials Project"}, {"formula": "ScZnGa", "space_group": "P6_3mc", "share_of_atoms": 0.333, "formation_energy_eV_per_atom": -0.617, "structure_is_from": "our own calculations"}, {"formula": "SrScZn4", "space_group": "P6/mmm", "share_of_atoms": 0.333, "formation_energy_eV_per_atom": -0.378, "structure_is_by_analogy": true}], "energy_above_that_mixture_meV_per_atom": -12}, "notes_on_the_results": {"notes": ["The formation energy is relative to fcc Sr (ferromagnetic in r²SCAN, unlike the real metal; the moments lower that metal by about 8 meV per Sr atom), hcp Sc (ferromagnetic in r²SCAN, unlike the real metal; the moments lower that metal by about 40 meV per Sc atom), hcp Zn and α-Ga.", "The relaxed crystal is itself among the listed phases, one from Alexandria.", "No lower state came from starting with parallel or opposed spins."]}, "run_times": {"relaxation_and_ground_state": ["The learned potential PET-MAD, first guess at the structure, which DFT may not use (6 atoms): 12 s on 4 vCPUs (AMD EPYC).", "r²SCAN single point, 9 runs: from 7 s (6 atoms, 320 k-points, light settings) to 17 s (12 atoms, 192 k-points, spin-polarised, light settings) on 4 vCPUs (AMD EPYC), summing to 95 s.", "r²SCAN single point, 2 runs (12 atoms, spin-polarised, light settings): 11 s (160 k-points) and 14 s (256 k-points) on 16 vCPUs (AMD EPYC).", "r²SCAN relaxation (6 atoms, 375 k-points, 4 steps): 14 s on 4 vCPUs (AMD EPYC).", "r²SCAN single point with band energies (6 atoms, 450 k-points, bands at 202 k-points): 21 s on 4 vCPUs (AMD EPYC).", "Together these used 16 vCPU-minutes."]}}